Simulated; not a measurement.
{"title": "Cl₂ breaking its Cl–Cl bond, on bare Re(0001)", "sort": "an etchant's dissociation", "process": "chemical etching, by neutral molecules or atoms in a vacuum, with no ions, light or solvent", "equation": "the surface + Cl₂(g) → 2 Cl (each on 3 Re)", "notation": "A star marks an atom that is bound to the rest of the solid, a dot a dangling bond, and (g) one molecule or atom in the gas.", "surface": "bare Re(0001).", "molecules": ["Cl₂, chlorine"], "series": [{"series": "A molecule breaks one of its bonds on a bare surface (the surface: bare Re(0001))", "what_changes": "the etchant", "here": "Cl₂"}, {"series": "A molecule breaks one of its bonds on a bare surface (the etchant: Cl₂)", "what_changes": "the surface and its site", "here": "bare Re(0001)"}], "method": {"slab": "The slab was cut from the bulk crystal, with 4 atomic layers. The lowest 2 are held at the bulk's places. For this record DFT relaxed all but the 32 held atoms of the slab's 64 (Re₆₄), in a periodic cell of 11.01 by 11.01 Å at 120° (1.05 nm²) that is 25 Å high.", "dft": "Plane-wave PAW DFT, with a cutoff of 510 eV (around which the plane waves fade out), a 3×3 mesh of k-points centred on Γ, Gaussian smearing of 0.2 eV and a dipole correction. Each gas is one molecule in a box, at the same cutoff. Structures were converged on r²SCAN+rVV10's own forces, to 0.03 eV/Å unless a doubt says otherwise, by our optimiser, in which a learned potential only chooses the next point. Each energy is then a single point with a search for lower electronic states, magnetic ones included. The values in rev-vdW-DF2 and RPBE are such single points on r²SCAN+rVV10's structures, and not those methods' own minima or saddles. RPBE has no dispersion term, so can put a state that dispersion binds, as it does a large adsorbed molecule, far too high.", "search": "Paths were searched with the potential PET-MAD (PET-MAD-S 1.6, learned from r²SCAN without spin), with D3(BJ) added. From 2 choices of reacting atoms it relaxed 80 poses with the bonds half made, tried to climb from 16 of them to saddles, and drove the bonds from 10 other starts, and found 10 paths, repeats included. The choices were of these sorts: with only Cl drawn to Re; with Cl drawn to Re and Cl to Re. One of the lowest paths was then tried in DFT. A lower path, or another reaction altogether, may exist. Any barrier between the gas and the path's start wasn't searched for in DFT. Beside those counts, a second search from 39 new starts, with another learned potential, offered DFT no further path. The lowest product was sought from poses of the whole gas, and then by 351 relaxations in another learned potential, with the fragments set down at random sites or as in like cases' products. DFT relaxed 4 of the forms that those searches gave. The times that are listed leave out those searches' runs on the potentials.", "zero_point_terms": "They are harmonic, from the vibrations of 3 atoms at and around the reacting bonds, with all the others held."}, "known_errors": ["This sort of step hasn't been checked against measurements. Where 17 saddles from the same search were set against experiments, mostly for small molecules on silicon and metals, r²SCAN+rVV10's energy from the gas was off by 0.38 eV on average (70% of their mean size), and too low in 16. In a related check of 14 measured bonds of H, O, Cl and I atoms to metals, r²SCAN+rVV10 overbound by a mean 12% (28% in the four with a halogen), where RPBE erred by 5%.", "In a random 44 steps with a whole barrier, a harder search from another seed moved that by a mean 0.04 eV (3%), and lowered no highest saddle by over 0.05 eV, but in two it found only a barrier 0.3 or 0.5 eV (5 or 48%) higher. Of eight with a partial or stray path, it lowered one by 1.05 eV (75% of those barriers' mean). Of 11 with no barrier, it gave a saddle in one. ", "Energies are electronic ones, extrapolated to no smearing, with no zero-point, thermal or entropy terms and no spin–orbit coupling. They hold for this slab and coverage, and the slab's size wasn't varied for this case."], "reacting_bonds": {"mechanism_searched": "One Cl–Cl bond parts. The halves were drawn towards open atoms of the surface, but are free to end anywhere, or to part further.", "site_and_mechanism": "with only Cl drawn to Re", "bonds_to_break": ["Cl65–Cl66"], "pairs_that_the_search_drew_together": ["Re49–Cl65"]}, "outcome": "No barrier was found along this path. DFT followed it downhill to the reacted state. It starts 0.31 eV below the reactants apart, with the gas's nearest atom 3.8 Å from one of the surface's. The lowest product found is another form of 2 Cl (each on 3 Re).", "values": [{"quantity": "barrier from the path's start to its end", "definition": "No saddle was found, in r²SCAN+rVV10. The other methods didn't test that.", "eV": {"r²SCAN+rVV10": 0.0}}, {"quantity": "reaction energy", "definition": "The energy of the path's end less that of the reactants apart. It's negative where the step releases energy. The product is the minimum in which this path ends, and may not be the lowest.", "eV": {"r²SCAN+rVV10": -5.51, "rev-vdW-DF2": -4.97, "RPBE": -4.0}, "agreement": "The slab's 2 methods with dispersion agree on the sign, and span 0.54 eV, or 10% of r²SCAN+rVV10's value. RPBE, without dispersion, has the same sign as r²SCAN+rVV10.", "zero_point_term_to_add_eV": {"r²SCAN+rVV10": 0.03}}, {"quantity": "reaction energy to the lowest product found", "definition": "The energy of the same bond's splitting, to the lowest product of a separate search over sites and conformers, which a learned potential proposed and DFT relaxed. No path to that product was calculated. This case's series take this value. In it Cl65 is bonded to Re55, Re50 and Re54; Cl66 is bonded to Re61, Re60 and Re64.", "eV": {"r²SCAN+rVV10": -5.67, "rev-vdW-DF2": -5.07, "RPBE": -4.07}, "agreement": "The slab's 2 methods with dispersion agree on the sign, and span 0.60 eV, or 11% of r²SCAN+rVV10's value. RPBE, without dispersion, has the same sign as r²SCAN+rVV10."}], "states": {"about": "All of these are r²SCAN+rVV10's, unless a key names another method. An atom's number is its place in the cell, and a bonded neighbour is any atom within about 1.3 times the sum of the covalent radii, which at a saddle can be a mere contact. Energies count from the surface before the step, with any arriving gas far away. Where a molecule has no bound empty level, its LUMO is a state of its box. A d band's centre is taken from 10 eV below the Fermi level to 5 eV above. The dipole is the whole cell's, and is positive where its positive end is on top.", "in_order": [{"state": "the surface before the step", "is": "a minimum", "bonded_neighbours_Å": {"Re49": "9 Re at 2.62 to 2.75"}, "bader_charges_e": {"Re49": -0.08}, "work_function_eV": 5.12, "d_band_centres_from_the_fermi_level_eV": {"Re49": -0.62}, "dipole_e_Å": 0.11}, {"state": "the arriving gas", "is": "a molecule of Cl₂", "lengths_Å": {"Cl65–Cl66": 1.99}, "bonded_neighbours_Å": {"Cl65": "Cl66 1.99", "Cl66": "Cl65 1.99"}, "bader_charges_e": {"Cl65": 0.0, "Cl66": 0.0}, "homo_lumo_gap_eV": {"r²SCAN+rVV10": 3.47}}, {"state": "the path's start", "is": "no minimum, but the point from which DFT's free relaxation began, as the potential's search placed it", "energy_eV": -0.31, "lengths_Å": {"Cl65–Cl66": 2.04, "Re49–Cl65": 3.83}}, {"state": "the path's end", "is": "a minimum", "energy_eV": -5.51, "lengths_Å": {"Cl65–Cl66": 4.21, "Re49–Cl65": 2.51}, "bonded_neighbours_Å": {"Re49": "Cl65 2.51, 9 Re at 2.64 to 2.85", "Cl65": "Re53 2.50, Re49 2.51, Re54 2.52", "Cl66": "Re51 2.52, Re55 2.54, Re50 2.54"}, "bader_charges_e": {"Re49": 0.07, "Cl65": -0.55, "Cl66": -0.55, "sum over the atoms from the gas": -1.1}, "work_function_eV": 4.92, "dipole_e_Å": 0.22, "other_bonds_since_the_reactants": "Re50–Cl66, Re51–Cl66, Re53–Cl65, Re54–Cl65 and Re55–Cl66 formed"}]}, "structures": {"about": "Positions in Å of the reacting groups and the atoms that hold them, with the vacuum along +z. The minima and saddles are r²SCAN+rVV10's. The slab is periodic in its plane, so two bonded atoms may be printed a cell apart.", "the path's start": "Re49 1.37 0.79 12.62; Re50 0.00 3.18 12.61; Re51 -1.38 5.56 12.61; Re53 4.13 0.79 12.62; Re54 2.75 3.18 12.62; Re55 1.38 5.56 12.61; Cl65 2.03 1.45 16.34; Cl66 1.82 1.31 18.36", "the path's end": "Re49 1.33 0.77 12.65; Re50 -0.03 3.19 12.64; Re51 -1.37 5.57 12.67; Re53 4.18 0.76 12.65; Re54 2.78 3.21 12.62; Re55 1.37 5.55 12.65; Cl65 2.76 1.58 14.54; Cl66 0.00 4.77 14.64"}, "run_times": ["search for the step's paths with the learned potential PET-MAD and D3(BJ) (66 atoms): 246 s on 16 vCPUs (Intel Xeon).", "starts for a second search with the learned potential PET-MAD and D3(BJ) (66 atoms): 271 s on 8 vCPUs (AMD EPYC).", "searches for saddles and their ends with a learned potential, and not DFT (66 atoms): 14 s on one shared H100.", "r²SCAN+rVV10 relaxation, with the learned potential PET-MAD choosing the steps, 5 runs (64 to 66 atoms): 194 to 316 s each on 16 vCPUs (AMD EPYC 9755, Intel Xeon, Intel Xeon 6975P-C).", "r²SCAN+rVV10 single point, with a search for lower electronic states, 7 runs (64 to 66 atoms): 662 to 1,310 s each on 16 vCPUs (AMD EPYC, AMD EPYC 9755, Intel Xeon, Intel Xeon 6975P-C).", "r²SCAN+rVV10 relaxation of a molecule in the DFT code, with the learned potential PET-MAD choosing the steps (2 atoms): 10 s on 8 vCPUs (AMD EPYC).", "r²SCAN+rVV10 single point of a molecule in the DFT code, with a search for lower electronic states (2 atoms): 13 s on 8 vCPUs (AMD EPYC).", "r²SCAN+rVV10 search for saddles and their ends in the DFT code, with the learned potential PET-MAD choosing the steps (66 atoms): 1,499 s on 16 vCPUs (AMD EPYC).", "rev-vdW-DF2 single point, with a search for lower electronic states, 3 runs (64 to 66 atoms): 359 to 511 s each on 16 vCPUs (AMD EPYC, AMD EPYC 9755, Intel Xeon).", "RPBE single point, with a search for lower electronic states, 3 runs (64 to 66 atoms): 257 to 448 s each on 16 vCPUs (AMD EPYC, AMD EPYC 9755).", "rev-vdW-DF2 single point of a molecule in the DFT code, with a search for lower electronic states (2 atoms): 9 s on 8 vCPUs (AMD EPYC).", "RPBE single point of a molecule in the DFT code, with a search for lower electronic states (2 atoms): 5 s on 8 vCPUs (AMD EPYC).", "r²SCAN+rVV10 force constants by finite differences in the DFT code, 2 runs (64 to 66 atoms): 224 to 512 s each on 16 vCPUs (AMD EPYC, Intel Xeon).", "r²SCAN+rVV10 force constants by finite differences in the DFT code (2 atoms): 23 s on 8 vCPUs (AMD EPYC)."]}